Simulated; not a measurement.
{"film": "amorphous InGaZnO₄ (cooled at 270 K/ps)", "defect": "none", "method": "Plane-wave PAW DFT in VASP 6.6.1, with the potentials In_d, Ga_d_GW, Zn, O and H, at 450 eV, in a periodic amorphous cell of about 72 metal atoms, made self-consistent at the one k-point (¼, ¼, ¼). Each run begins with a rough one in PBEsol, which in a charged cell gives a BRMIX warning, as it starts from neutral atoms. Every run is a single point at a structure that r²SCAN relaxed in our DFT code, in a cell that a learned potential had quenched. The O K edge is the absorption of X-rays by one O's 1s electron, in the dipole approximation, as the mean of three polarisations. The cell is made self-consistent, without spin, with a whole 1s electron or half of one taken from that O and from the cell, in the meta-GGA r²SCAN or LAK. With that density held, the empty levels are found at four special k-points. A line's energy is its level, plus the cost in total energy of the whole hole in the same functional, plus one constant for each method, which puts crystalline ZnO's highest peak at 537.6 eV, the median of seven published spectra, which span 1.1 eV. Lines are Gaussians, 1 eV wide at half height, and there are no vibrations or excitations of a second electron. Everything is for 528 to 548 eV. The edge is where the cross-section first reaches 0.25 Mb, the mean energy is weighted by it, and a peak is a maximum that stands out by 3% of the highest. An initial-state shift is the depth of r²SCAN's 1s level with no hole, less the mean in the perfect cell. The O were drawn at random. In, Ga and Zn count as bonded to O within 2.65, 2.35 and 2.5 Å, and to H within 2.45, 2.2 and 2.25, and H to O within 1.3.", "film's_making": "The film is modelled by 8 cubic, periodic and stoichiometric cells of 168 atoms, with no surface and no hydrogen of their own. A learned potential cooled each from a melt, at 270 K/ps from 1,900 to 700 K, at no pressure. r²SCAN relaxed the cells to zero pressure, though a cube keeps a shear stress of about 1 GPa, and aged them: it put a vacancy (neutral, and +2) or a proton at each O, or a hydride beside each metal atom, relaxed, undid that and relaxed again, and kept any form that was over 0.04 eV lower with no O–O or metal–metal bond. A wider search can still find lower ones. A sputtered or ALD film isn't made so, and its structure may differ.", "known_errors": "At three sites in r²SCAN with a whole hole, a 3×3×3 mesh in place of the four k-points changed the cross-section by 1% on average, and moved the edge and peaks by at most 0.1 eV, though a faint peak can come or go. No larger cell was tried, and no second code has repeated a spectrum.", "lab_check": "Six measured peaks of crystalline β-Ga₂O₃, In₂O₃ and Mg(OH)₂ were compared with our nearest ones. On the scale that we had fixed beforehand, from the highest peaks of ZnO and MgO, r²SCAN's with a whole hole were 1.0 eV off on average, or 30% of the peaks' spacing, which misses our bar of 15%. That matched different peaks of MgO, so after seeing the spectra we set the scale here on ZnO alone. On it the miss is 0.5 eV (15%) with a whole hole in either functional, which is no fresh test. Half a hole does as well on the oxides, but gives no separate first peak in the hydroxide. The heights weren't checked, and we found no measured spectrum of a film like these or of a defect.", "series": "O K edges: perfect cells of amorphous InGaZnO₄ (cooled at 270 K/ps)", "cell": {"name": "cell 8", "atoms": "In24 Ga24 Zn24 O96", "side_Å": 12.96, "film's_density_g/cm³": 5.75}, "atoms": [{"O": "atom 78", "neighbours_(and_how_many_O_each_metal_has)": "Ga at 1.84 Å (4 O), In at 2.10 Å (5 O), In at 2.13 Å (6 O)", "initial-state_shift_in_r²SCAN_eV": 0.14, "cross-section_in_Mb_at_every_0.5_eV_from_528_eV": {"r²SCAN, whole hole": "0.00 0.00 0.00 0.00 0.00 0.03 0.10 0.18 0.36 0.58 0.87 1.00 0.94 0.90 0.75 0.61 0.60 0.62 0.57 0.57 0.61 0.59 0.58 0.63 0.69 0.67 0.59 0.52 0.47 0.48 0.48 0.45 0.40 0.35 0.31 0.30 0.30 0.31 0.32 0.33 0.36"}, "peaks_in_eV_(and_Mb)": {"r²SCAN, whole hole": "533.5 (1.00), 536.4 (0.62), 540.1 (0.69)", "r²SCAN, half a hole": "534.1 (1.03), 539.9 (0.88)", "LAK, whole hole": "533.4 (0.97), 540.1 (0.68)"}, "edge_eV": {"r²SCAN, whole hole": 531.73, "r²SCAN, half a hole": 531.57, "LAK, whole hole": 531.67}, "mean_energy_eV": {"r²SCAN, whole hole": 538.53, "r²SCAN, half a hole": 538.75, "LAK, whole hole": 538.49}}, {"O": "atom 159", "neighbours_(and_how_many_O_each_metal_has)": "Ga at 1.86 Å (4 O), Ga at 1.90 Å (4 O), Zn at 2.10 Å (4 O)", "initial-state_shift_in_r²SCAN_eV": 0.58, "cross-section_in_Mb_at_every_0.5_eV_from_528_eV": {"r²SCAN, whole hole": "0.00 0.00 0.00 0.00 0.00 0.00 0.01 0.05 0.11 0.25 0.45 0.63 0.84 1.04 1.05 0.99 0.92 0.87 0.88 1.03 1.13 0.99 0.84 0.69 0.56 0.50 0.49 0.49 0.43 0.36 0.33 0.33 0.34 0.35 0.32 0.27 0.25 0.24 0.22 0.21 0.21"}, "peaks_in_eV_(and_Mb)": {"r²SCAN, whole hole": "534.7 (1.07), 537.9 (1.14)", "r²SCAN, half a hole": "534.8 (0.98), 538.0 (1.39)", "LAK, whole hole": "534.7 (1.03), 537.8 (1.05)"}, "edge_eV": {"r²SCAN, whole hole": 532.5, "r²SCAN, half a hole": 532.37, "LAK, whole hole": 532.46}, "mean_energy_eV": {"r²SCAN, whole hole": 538.42, "r²SCAN, half a hole": 538.83, "LAK, whole hole": 538.41}}, {"O": "atom 120", "neighbours_(and_how_many_O_each_metal_has)": "In at 2.18 Å (5 O), In at 2.22 Å (5 O), In at 2.26 Å (6 O), In at 2.27 Å (5 O)", "initial-state_shift_in_r²SCAN_eV": -0.13, "cross-section_in_Mb_at_every_0.5_eV_from_528_eV": {"r²SCAN, whole hole": "0.00 0.00 0.00 0.00 0.00 0.03 0.12 0.32 0.60 0.84 1.01 0.96 0.71 0.56 0.59 0.66 0.71 0.78 0.87 0.89 0.87 0.80 0.67 0.56 0.47 0.41 0.36 0.30 0.25 0.23 0.21 0.20 0.21 0.24 0.27 0.30 0.36 0.41 0.44 0.46 0.43"}, "peaks_in_eV_(and_Mb)": {"r²SCAN, whole hole": "533.2 (1.03), 537.3 (0.89)", "r²SCAN, half a hole": "533.1 (1.06), 537.5 (1.16), 547.0 (0.49)", "LAK, whole hole": "533.1 (0.99), 537.2 (0.84), 547.3 (0.45)"}, "edge_eV": {"r²SCAN, whole hole": 531.36, "r²SCAN, half a hole": 531.14, "LAK, whole hole": 531.3}, "mean_energy_eV": {"r²SCAN, whole hole": 538.07, "r²SCAN, half a hole": 538.14, "LAK, whole hole": 538.06}}, {"O": "atom 97", "neighbours_(and_how_many_O_each_metal_has)": "Zn at 2.05 Å (4 O), In at 2.13 Å (5 O), In at 2.14 Å (5 O), In at 2.24 Å (5 O)", "initial-state_shift_in_r²SCAN_eV": 0.86, "cross-section_in_Mb_at_every_0.5_eV_from_528_eV": {"r²SCAN, whole hole": "0.00 0.00 0.00 0.00 0.00 0.01 0.03 0.09 0.31 0.83 1.22 1.22 1.01 0.80 0.72 0.69 0.68 0.66 0.66 0.66 0.70 0.69 0.59 0.51 0.43 0.36 0.34 0.38 0.45 0.50 0.50 0.45 0.37 0.31 0.27 0.26 0.26 0.25 0.24 0.25 0.31"}, "peaks_in_eV_(and_Mb)": {"r²SCAN, whole hole": "533.2 (1.25), 538.2 (0.71), 542.7 (0.50)", "r²SCAN, half a hole": "533.5 (1.27), 537.9 (0.89), 542.8 (0.62)", "LAK, whole hole": "533.2 (1.23), 538.2 (0.68), 542.7 (0.49)"}, "edge_eV": {"r²SCAN, whole hole": 531.91, "r²SCAN, half a hole": 531.72, "LAK, whole hole": 531.87}, "mean_energy_eV": {"r²SCAN, whole hole": 538.02, "r²SCAN, half a hole": 538.16, "LAK, whole hole": 537.98}}, {"O": "atom 82", "neighbours_(and_how_many_O_each_metal_has)": "In at 2.03 Å (5 O), In at 2.15 Å (5 O), In at 2.28 Å (6 O)", "initial-state_shift_in_r²SCAN_eV": -0.04, "cross-section_in_Mb_at_every_0.5_eV_from_528_eV": {"r²SCAN, whole hole": "0.00 0.00 0.00 0.01 0.06 0.16 0.26 0.48 0.77 0.97 1.04 0.92 0.67 0.53 0.49 0.50 0.51 0.52 0.63 0.75 0.74 0.61 0.49 0.45 0.43 0.40 0.37 0.40 0.42 0.40 0.34 0.35 0.40 0.43 0.45 0.51 0.50 0.42 0.37 0.35 0.34"}, "peaks_in_eV_(and_Mb)": {"r²SCAN, whole hole": "532.9 (1.04), 537.7 (0.77), 542.0 (0.42), 545.7 (0.52)", "r²SCAN, half a hole": "533.1 (1.16), 537.6 (0.89), 545.6 (0.57)", "LAK, whole hole": "532.9 (1.01), 537.7 (0.73), 542.0 (0.42), 545.7 (0.50)"}, "edge_eV": {"r²SCAN, whole hole": 530.94, "r²SCAN, half a hole": 530.76, "LAK, whole hole": 530.92}, "mean_energy_eV": {"r²SCAN, whole hole": 538.28, "r²SCAN, half a hole": 538.28, "LAK, whole hole": 538.25}}, {"O": "atom 137", "neighbours_(and_how_many_O_each_metal_has)": "Zn at 2.01 Å (4 O), Zn at 2.06 Å (4 O), In at 2.21 Å (5 O), In at 2.22 Å (5 O)", "initial-state_shift_in_r²SCAN_eV": 0.47, "cross-section_in_Mb_at_every_0.5_eV_from_528_eV": {"r²SCAN, whole hole": "0.00 0.00 0.00 0.00 0.00 0.01 0.03 0.12 0.38 0.83 1.24 1.33 1.24 1.05 0.71 0.55 0.52 0.56 0.59 0.55 0.53 0.53 0.50 0.44 0.44 0.46 0.47 0.47 0.49 0.49 0.46 0.42 0.36 0.35 0.34 0.31 0.30 0.32 0.35 0.39 0.44"}, "peaks_in_eV_(and_Mb)": {"r²SCAN, whole hole": "533.3 (1.34), 536.9 (0.59), 542.2 (0.49)", "r²SCAN, half a hole": "533.9 (1.44), 536.7 (0.78), 542.3 (0.59)", "LAK, whole hole": "533.2 (1.36), 536.8 (0.56), 542.4 (0.47)"}, "edge_eV": {"r²SCAN, whole hole": 531.81, "r²SCAN, half a hole": 531.68, "LAK, whole hole": 531.73}, "mean_energy_eV": {"r²SCAN, whole hole": 538.21, "r²SCAN, half a hole": 538.3, "LAK, whole hole": 538.16}}, {"O": "atom 108", "neighbours_(and_how_many_O_each_metal_has)": "Ga at 1.89 Å (4 O), Zn at 1.99 Å (4 O), Zn at 2.02 Å (4 O), Ga at 2.08 Å (5 O)", "initial-state_shift_in_r²SCAN_eV": 0.24, "cross-section_in_Mb_at_every_0.5_eV_from_528_eV": {"r²SCAN, whole hole": "0.00 0.00 0.00 0.00 0.00 0.00 0.01 0.03 0.09 0.21 0.41 0.67 0.94 1.15 1.24 1.05 0.82 0.71 0.68 0.74 0.78 0.77 0.76 0.68 0.58 0.59 0.62 0.60 0.58 0.51 0.46 0.44 0.43 0.41 0.42 0.41 0.39 0.37 0.35 0.33 0.33"}, "peaks_in_eV_(and_Mb)": {"r²SCAN, whole hole": "534.9 (1.25), 538.0 (0.78), 541.0 (0.62)", "r²SCAN, half a hole": "534.9 (1.22), 538.8 (0.94), 540.7 (0.81)", "LAK, whole hole": "534.9 (1.22), 537.8 (0.72), 541.0 (0.61)"}, "edge_eV": {"r²SCAN, whole hole": 532.6, "r²SCAN, half a hole": 532.57, "LAK, whole hole": 532.51}, "mean_energy_eV": {"r²SCAN, whole hole": 538.96, "r²SCAN, half a hole": 539.33, "LAK, whole hole": 538.92}}, {"O": "atom 86", "neighbours_(and_how_many_O_each_metal_has)": "Ga at 1.90 Å (4 O), Zn at 1.97 Å (4 O), In at 2.24 Å (5 O), In at 2.28 Å (6 O)", "initial-state_shift_in_r²SCAN_eV": 0.66, "cross-section_in_Mb_at_every_0.5_eV_from_528_eV": {"r²SCAN, whole hole": "0.00 0.00 0.00 0.00 0.00 0.00 0.01 0.03 0.09 0.24 0.51 0.89 1.19 1.28 1.29 1.12 0.81 0.66 0.70 0.80 0.83 0.77 0.66 0.57 0.53 0.51 0.54 0.51 0.43 0.39 0.35 0.30 0.28 0.27 0.27 0.26 0.23 0.22 0.23 0.25 0.27"}, "peaks_in_eV_(and_Mb)": {"r²SCAN, whole hole": "534.8 (1.30), 537.9 (0.84)", "r²SCAN, half a hole": "534.9 (1.34), 537.0 (0.99), 540.8 (0.77)", "LAK, whole hole": "534.8 (1.29), 537.9 (0.80)"}, "edge_eV": {"r²SCAN, whole hole": 532.53, "r²SCAN, half a hole": 532.43, "LAK, whole hole": 532.5}, "mean_energy_eV": {"r²SCAN, whole hole": 538.17, "r²SCAN, half a hole": 538.47, "LAK, whole hole": 538.16}}], "mean_spectrum_of_those_atoms": {"cross-section_in_Mb_at_every_0.5_eV_from_528_eV": {"r²SCAN, whole hole": "0.00 0.00 0.00 0.00 0.01 0.03 0.07 0.16 0.34 0.59 0.84 0.95 0.94 0.91 0.86 0.77 0.70 0.67 0.70 0.75 0.78 0.72 0.64 0.57 0.51 0.49 0.47 0.46 0.44 0.42 0.39 0.37 0.35 0.34 0.33 0.33 0.32 0.32 0.31 0.32 0.34", "r²SCAN, half a hole": "0.00 0.00 0.00 0.00 0.02 0.05 0.11 0.22 0.37 0.58 0.81 0.93 0.96 0.98 0.93 0.84 0.80 0.81 0.86 0.92 0.93 0.89 0.82 0.74 0.68 0.65 0.62 0.58 0.55 0.52 0.49 0.46 0.42 0.40 0.39 0.38 0.37 0.36 0.36 0.36 0.38", "LAK, whole hole": "0.00 0.00 0.00 0.00 0.01 0.03 0.08 0.18 0.36 0.62 0.85 0.93 0.92 0.90 0.84 0.75 0.67 0.65 0.67 0.71 0.72 0.67 0.60 0.54 0.50 0.47 0.46 0.45 0.43 0.41 0.39 0.37 0.35 0.33 0.32 0.32 0.32 0.31 0.31 0.32 0.33"}, "peaks_in_eV_(and_Mb)": {"r²SCAN, whole hole": "533.6 (0.96), 537.9 (0.78)", "r²SCAN, half a hole": "534.4 (0.98), 537.8 (0.94)", "LAK, whole hole": "533.6 (0.94), 537.8 (0.72)"}, "edge_eV": {"r²SCAN, whole hole": 531.78, "r²SCAN, half a hole": 531.61, "LAK, whole hole": 531.73}, "mean_energy_eV": {"r²SCAN, whole hole": 538.34, "r²SCAN, half a hole": 538.54, "LAK, whole hole": 538.31}}, "run_times": ["r²SCAN ground state, with core levels and field gradients, in VASP (168 atoms): 765 s on 16 vCPUs (Intel Xeon).", "r²SCAN single point with a core hole, and its absorption at that density, in VASP, 8 runs (168 atoms): 1,614 to 3,437 s each on 16 vCPUs (AMD EPYC, Intel Xeon).", "r²SCAN single point with half a core hole, and its absorption at that density, in VASP, 8 runs (168 atoms): 1,556 to 2,506 s each on 16 vCPUs (AMD EPYC, Intel Xeon).", "LAK single point with a core hole, and its absorption at that density, in VASP, 8 runs (168 atoms): 1,934 to 3,640 s each on 16 vCPUs (AMD EPYC, Intel Xeon).", "LAK ground state, with core levels and field gradients, in VASP (168 atoms): 1,133 s on 16 vCPUs (AMD EPYC)."]}